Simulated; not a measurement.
{"formula": "Bi2ScO4I", "space_group": "P4/mmm", "property": "effective masses", "method": {"name": "r²SCAN without spin–orbit coupling or phonons, as the bare bands' conductivity masses, averaged over each edge's carriers at 300 K", "program": "The DFT code and BoltzTraP2 26.3.1", "known_error": "Without spin–orbit coupling, masses in compounds of Tl, Pb, Bi, Po or At can be far off, and in our tests on two lead chalcogenides were about four times the measured ones or more."}, "notes": ["A carrier's mass is the harmonic mean over directions.", "The distance to the next band is the least at one k-point, among the states within 0.1 eV of the edge.", "Spin–orbit coupling on its heavy atoms can change the masses markedly.", "Values are capped at 50 mₑ. A heavier mass is only rough, and the interpolation's noise can make it far too light.", "The remaining notes are on the crystal's structure and ground state.", "The gap in r²SCAN is typically 20 to 30% too narrow, by our tests.", "With spin–orbit coupling a gap in r²SCAN is usually too narrow, so it needn't be nearer the real one than the gap without."], "values": {"electron_mass_mₑ": 0.24, "electron_masses_by_direction_mₑ": {"in the ab plane": 0.2, "along c": 0.41}, "electron_density_of_states_mass_mₑ": 0.25, "effective_density_of_conduction_states_at_300_K_per_cm3": 3.1e+18, "conduction_bottom_at": "Γ", "distance_to_the_next_conduction_band_eV": 1.56, "hole_mass_mₑ": 0.66, "hole_masses_by_direction_mₑ": {"in the ab plane": 0.44, "along c": "over 50"}, "hole_density_of_states_mass_mₑ": 3.1, "effective_density_of_valence_states_at_300_K_per_cm3": 1.4e+20, "valence_top_at": "X", "distance_to_the_next_valence_band_eV": 0.3}, "structure": {"cell": {"a": 3.813, "c": 9.644}, "sites": [["Bi", "2g", 0, 0, 0.2492], ["Sc", "1c", 0.5, 0.5, 0], ["O", "4i", 0, 0.5, 0.1319], ["I", "1d", 0.5, 0.5, 0.5]], "relaxed_in": "r²SCAN", "starting_structure": "a calculated one from the Open Quantum Materials Database"}, "ground_state": {"method": "r²SCAN", "program": "dft", "energy_above_hull_meV_per_atom": 56, "magnetic_order": "none"}, "notes_on_the_results": {"notes": ["Holes, whose edge lies at X: 0.44 mₑ in the ab plane and 730 along c, with a harmonic mean of 0.66. Their density-of-states mass, with all bands and valleys, is 3.15 mₑ. At the edge's own wavevector, the next band lies 0.94 eV lower. Among the states within 0.1 eV of the edge, that vertical distance falls to about 0.30 eV."]}, "run_times": {"this_property": ["r²SCAN single point with band energies, 2 runs (8 atoms, 72 k-points): 11 s (bands at 50 k-points) and 26 s (bands at 172 k-points) on 4 vCPUs (Intel Xeon).", "r²SCAN single point with band energies, 4 runs (8 atoms, 72 k-points): from 7 s to 10 s (both of those: bands at 320 k-points) on 16 vCPUs, summing to 37 s.", "BoltzTraP2, band interpolation and Boltzmann transport (8 atoms, 3 bands, 687 irreducible k-points): 22 s on 4 vCPUs (AMD EPYC).", "Together these used 14 vCPU-minutes."]}}